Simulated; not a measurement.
{"material": "amorphous Hf₀.₇Ge₀.₃O₂ on 4H-SiC", "family": "amorphous insulators on GaN and silicon carbide", "design": {"channel": "4H-SiC", "host": "Hf", "guest": "Ge", "share": 0.3, "nitrogen": 0}, "what": "one periodic stack of amorphous Hf₀.₇Ge₀.₃O₂ and 4H-SiC(0001), with two interfaces", "formula": "Hf23C120Ge10H24O78Si120", "method": "Quenched from the melt with the learned potential PET-MAD, and partly relaxed in r²SCAN with the channel's inner planes held. The barriers use this stack's line-up, HSE06 edges for the channel, and dielectric-dependent PBE0 edges for the vibrating glass. The channel is two mirrored halves, whose backs are capped with hydrogen and face each other across a gap.", "check_against_measurements": {"summary": "Barriers for holes were compared with 18 photoemission values from three groups, mostly of simple oxides on GaN. A change of insulator within one group's values was 0.63 eV off, against 1.03 eV for predicting no change, but among the metal oxides alone it was hardly better than predicting no change. Barriers for electrons failed the same check (1.6 eV off, no better than no change), and oxynitrides, the interface's own dipole and the other properties are unchecked.", "properties": {"barrier for holes": {"bar": "missed, with an error in a change of 0.63 eV, where 0.5 was allowed and predicting no change gives 1.03", "least_change_taken_as_resolved": "0.65 eV"}}, "failed": {"barrier for electrons": "an error in a change of 1.63 eV, against a bar of 0.50 and 1.60 for predicting no change"}}, "known_limit": "Against 12 measured cases on GaN and SiC, ten of this method's conduction edges were within about 0.8 eV, as often high as low. MgO's was about 3 eV too low, and that of an oxide of Al and Ti 1.5 eV too high. So a change in the barrier for electrons between insulators was no better than predicting none.", "caveats": ["By our own rule, a cell is partly crystallised if its cations' strongest Bragg peak is over half a perfect crystal's. Glassy ones have 0.15 to 0.4 of it, and some lie between.", "The hybrid's gaps of these glasses can miss those of real films by about 2 eV either way. Silica's is 9.9 eV against a measured 8.9 (Afanas'ev and Stesmans, 2000), and MgO's barriers on GaN are 2.3 eV for holes and 0.1 for electrons, against a measured 1.2 and 2.8 (Supardan and colleagues, 2019)."], "against_photoemission": "This very pair wasn't compared. In the check's HfO₂ on 4H-SiC, the insulator's conduction edge over the channel's valence edge is 0.23 eV above one group's measured value, and the barrier for holes is 0.57 eV above one group's measured value. This design may miss by another amount.", "quench_ps": 13.8, "partly_crystallised": false, "strongest_bragg_peak_of_the_cations": 0.337, "barriers_ev": {"electrons": 0.34, "holes": 2.576}, "r2scan_gap_at_one_k_point_ev": 2.642, "largest_force_left_ev_angstrom": 0.139, "structure_from_learned_potential": {"lattice_angstrom": [[9.228, 5.328, 0.0], [-9.228, 5.328, 0.0], [0.0, 0.0, 44.129]], "sites_fractional": [["Si", 0.0001, 0.4991, 0.6207], ["Si", 0.1693, 0.8356, 0.6215], ["Si", 0.998, 0.9974, 0.62], ["Si", 0.1685, 0.3351, 0.623], ["Si", 0.3366, 0.6692, 0.6205], ["Si", 0.3337, 0.1682, 0.6222], ["Si", 0.5016, 0.5045, 0.6226], ["Si", 0.6709, 0.8397, 0.6197], ["Si", 0.5027, 0.0057, 0.6202], ["Si", 0.6661, 0.3378, 0.6203], ["Si", 0.8345, 0.666, 0.6217], ["Si", 0.8374, 0.1719, 0.6211], ["C", 0.1681, 0.6677, 0.6072], ["C", 0.3349, 0.0031, 0.607], ["C", 0.1672, 0.1679, 0.6081], ["C", 0.3343, 0.5011, 0.6075], ["C", 0.5014, 0.837, 0.6067], ["C", 0.4984, 0.3361, 0.6072], ["C", 0.6687, 0.6694, 0.6074], ["C", 0.8357, 0.0049, 0.6058], ["C", 0.6694, 0.171, 0.6069], ["C", 0.8347, 0.5009, 0.6066], ["C", 0.0012, 0.832, 0.6067], ["C", 0.0041, 0.3354, 0.6068], ["Si", 0.1667, 0.6667, 0.5642], ["Si", 0.3334, 0.0007, 0.5641], ["Si", 0.167, 0.1674, 0.5646], ["Si", 0.3332, 0.4997, 0.5644], ["Si", 0.5, 0.8338, 0.5639], ["Si", 0.4993, 0.3338, 0.5643], ["Si", 0.6669, 0.6667, 0.5644], ["Si", 0.8338, 0.0011, 0.5636], ["Si", 0.6673, 0.1675, 0.564], ["Si", 0.8336, 0.5002, 0.564], ["Si", 0.0001, 0.8327, 0.5641], ["Si", 0.001, 0.3336, 0.5642], ["C", 0.1667, 0.5, 0.5498], ["C", 0.3333, 0.8333, 0.5498], ["C", 0.1667, 1.0, 0.5498], ["C", 0.3333, 0.3333, 0.5498], ["C", 0.5, 0.6667, 0.5498], ["C", 0.5, 0.1667, 0.5498], ["C", 0.6667, 0.5, 0.5498], ["C", 0.8333, 0.8333, 0.5498], ["C", 0.6667, 1.0, 0.5498], ["C", 0.8333, 0.3333, 0.5498], ["C", 0.0, 0.6667, 0.5498], ["C", 0.0, 0.1667, 0.5498], ["Si", 0.1667, 0.5, 0.5069], ["Si", 0.3333, 0.8333, 0.5069], ["Si", 0.1667, 1.0, 0.5069], ["Si", 0.3333, 0.3333, 0.5069], ["Si", 0.5, 0.6667, 0.5069], ["Si", 0.5, 0.1667, 0.5069], ["Si", 0.6667, 0.5, 0.5069], ["Si", 0.8333, 0.8333, 0.5069], ["Si", 0.6667, 1.0, 0.5069], ["Si", 0.8333, 0.3333, 0.5069], ["Si", 0.0, 0.6667, 0.5069], ["Si", 0.0, 0.1667, 0.5069], ["C", 0.1667, 0.6667, 0.4926], ["C", 0.3333, 0.0, 0.4926], ["C", 0.1667, 0.1667, 0.4926], ["C", 0.3333, 0.5, 0.4926], ["C", 0.5, 0.8333, 0.4926], ["C", 0.5, 0.3333, 0.4926], ["C", 0.6667, 0.6667, 0.4926], ["C", 0.8333, 0.0, 0.4926], ["C", 0.6667, 0.1667, 0.4926], ["C", 0.8333, 0.5, 0.4926], ["C", 0.0, 0.8333, 0.4926], ["C", 0.0, 0.3333, 0.4926], ["Si", 0.1667, 0.6667, 0.4498], ["Si", 0.3333, 0.0, 0.4498], ["Si", 0.1667, 0.1667, 0.4498], ["Si", 0.3333, 0.5, 0.4498], ["Si", 0.5, 0.8333, 0.4498], ["Si", 0.5, 0.3333, 0.4498], ["Si", 0.6667, 0.6667, 0.4498], ["Si", 0.8333, 0.0, 0.4498], ["Si", 0.6667, 0.1667, 0.4498], ["Si", 0.8333, 0.5, 0.4498], ["Si", 0.0, 0.8333, 0.4498], ["Si", 0.0, 0.3333, 0.4498], ["C", 1.0, 0.5, 0.4357], ["C", 0.1667, 0.8333, 0.4357], ["C", 0.0, 0.0, 0.4357], ["C", 0.1667, 0.3333, 0.4357], ["C", 0.3333, 0.6667, 0.4357], ["C", 0.3333, 0.1667, 0.4357], ["C", 0.5, 0.5, 0.4357], ["C", 0.6667, 0.8333, 0.4357], ["C", 0.5, 1.0, 0.4357], ["C", 0.6667, 0.3333, 0.4357], ["C", 0.8333, 0.6667, 0.4357], ["C", 0.8333, 0.1667, 0.4357], ["Si", 1.0, 0.5, 0.3928], ["Si", 0.1667, 0.8333, 0.3928], ["Si", 0.0, 0.0, 0.3928], ["Si", 0.1667, 0.3333, 0.3928], ["Si", 0.3333, 0.6667, 0.3928], ["Si", 0.3333, 0.1667, 0.3928], ["Si", 0.5, 0.5, 0.3928], ["Si", 0.6667, 0.8333, 0.3928], ["Si", 0.5, 1.0, 0.3928], ["Si", 0.6667, 0.3333, 0.3928], ["Si", 0.8333, 0.6667, 0.3928], ["Si", 0.8333, 0.1667, 0.3928], ["C", 0.1667, 0.6667, 0.3785], ["C", 0.3333, 0.0, 0.3785], ["C", 0.1667, 0.1667, 0.3785], ["C", 0.3333, 0.5, 0.3785], ["C", 0.5, 0.8333, 0.3785], ["C", 0.5, 0.3333, 0.3785], ["C", 0.6667, 0.6667, 0.3785], ["C", 0.8333, 0.0, 0.3785], ["C", 0.6667, 0.1667, 0.3785], ["C", 0.8333, 0.5, 0.3785], ["C", 0.0, 0.8333, 0.3785], ["C", 0.0, 0.3333, 0.3785], ["H", 0.1667, 0.6667, 0.3542], ["H", 0.3333, 0.0, 0.3542], ["H", 0.1667, 0.1667, 0.3542], ["H", 0.3333, 0.5, 0.3542], ["H", 0.5, 0.8333, 0.3542], ["H", 0.5, 0.3333, 0.3542], ["H", 0.6667, 0.6667, 0.3542], ["H", 0.8333, 0.0, 0.3542], ["H", 0.6667, 0.1667, 0.3542], ["H", 0.8333, 0.5, 0.3542], ["H", 0.0, 0.8333, 0.3542], ["H", 0.0, 0.3333, 0.3542], ["Si", 0.9981, 0.5006, 0.0003], ["Si", 0.1636, 0.8338, 0.9986], ["Si", 0.9977, 0.9992, 0.9983], ["Si", 0.1667, 0.3323, 0.0006], ["Si", 0.3302, 0.666, 0.9993], ["Si", 0.3335, 0.1719, 0.9995], ["Si", 0.4982, 0.5005, 0.9999], ["Si", 0.6635, 0.8315, 0.9996], ["Si", 0.5042, 0.0024, 0.9981], ["Si", 0.6648, 0.3335, 0.9997], ["Si", 0.8324, 0.6666, 0.0012], ["Si", 0.8276, 0.1646, 0.9986], ["C", 0.1652, 0.6675, 0.0138], ["C", 0.3339, 0.0015, 0.0117], ["C", 0.164, 0.1653, 0.014], ["C", 0.3319, 0.5006, 0.0145], ["C", 0.4972, 0.8327, 0.0136], ["C", 0.5003, 0.3359, 0.0144], ["C", 0.6645, 0.6661, 0.014], ["C", 0.8311, 0.9994, 0.0131], ["C", 0.6655, 0.1679, 0.0143], ["C", 0.832, 0.4986, 0.0145], ["C", 0.9996, 0.8353, 0.0142], ["C", 0.9978, 0.3321, 0.0129], ["Si", 0.1666, 0.6671, 0.0568], ["Si", 0.3336, 0.0002, 0.0559], ["Si", 0.166, 0.166, 0.0568], ["Si", 0.3333, 0.5003, 0.0571], ["Si", 0.4994, 0.8333, 0.0566], ["Si", 0.5002, 0.3339, 0.057], ["Si", 0.666, 0.6666, 0.0569], ["Si", 0.833, 0.9999, 0.0564], ["Si", 0.6664, 0.1667, 0.0568], ["Si", 0.8331, 0.4995, 0.0571], ["Si", 0.0003, 0.8342, 0.0568], ["Si", 0.9993, 0.3329, 0.0566], ["C", 0.1667, 0.5, 0.0712], ["C", 0.3333, 0.8333, 0.0712], ["C", 0.1667, 1.0, 0.0712], ["C", 0.3333, 0.3333, 0.0712], ["C", 0.5, 0.6667, 0.0712], ["C", 0.5, 0.1667, 0.0712], ["C", 0.6667, 0.5, 0.0712], ["C", 0.8333, 0.8333, 0.0712], ["C", 0.6667, 1.0, 0.0712], ["C", 0.8333, 0.3333, 0.0712], ["C", 0.0, 0.6667, 0.0712], ["C", 0.0, 0.1667, 0.0712], ["Si", 0.1667, 0.5, 0.1141], ["Si", 0.3333, 0.8333, 0.1141], ["Si", 0.1667, 1.0, 0.1141], ["Si", 0.3333, 0.3333, 0.1141], ["Si", 0.5, 0.6667, 0.1141], ["Si", 0.5, 0.1667, 0.1141], ["Si", 0.6667, 0.5, 0.1141], ["Si", 0.8333, 0.8333, 0.1141], ["Si", 0.6667, 1.0, 0.1141], ["Si", 0.8333, 0.3333, 0.1141], ["Si", 0.0, 0.6667, 0.1141], ["Si", 0.0, 0.1667, 0.1141], ["C", 0.1667, 0.6667, 0.1284], ["C", 0.3333, 0.0, 0.1284], ["C", 0.1667, 0.1667, 0.1284], ["C", 0.3333, 0.5, 0.1284], ["C", 0.5, 0.8333, 0.1284], ["C", 0.5, 0.3333, 0.1284], ["C", 0.6667, 0.6667, 0.1284], ["C", 0.8333, 0.0, 0.1284], ["C", 0.6667, 0.1667, 0.1284], ["C", 0.8333, 0.5, 0.1284], ["C", 0.0, 0.8333, 0.1284], ["C", 0.0, 0.3333, 0.1284], ["Si", 0.1667, 0.6667, 0.1712], ["Si", 0.3333, 0.0, 0.1712], ["Si", 0.1667, 0.1667, 0.1712], ["Si", 0.3333, 0.5, 0.1712], ["Si", 0.5, 0.8333, 0.1712], ["Si", 0.5, 0.3333, 0.1712], ["Si", 0.6667, 0.6667, 0.1712], ["Si", 0.8333, 0.0, 0.1712], ["Si", 0.6667, 0.1667, 0.1712], ["Si", 0.8333, 0.5, 0.1712], ["Si", 0.0, 0.8333, 0.1712], ["Si", 0.0, 0.3333, 0.1712], ["C", 1.0, 0.5, 0.1853], ["C", 0.1667, 0.8333, 0.1853], ["C", 0.0, 0.0, 0.1853], ["C", 0.1667, 0.3333, 0.1853], ["C", 0.3333, 0.6667, 0.1853], ["C", 0.3333, 0.1667, 0.1853], ["C", 0.5, 0.5, 0.1853], ["C", 0.6667, 0.8333, 0.1853], ["C", 0.5, 1.0, 0.1853], ["C", 0.6667, 0.3333, 0.1853], ["C", 0.8333, 0.6667, 0.1853], ["C", 0.8333, 0.1667, 0.1853], ["Si", 1.0, 0.5, 0.2282], ["Si", 0.1667, 0.8333, 0.2282], ["Si", 0.0, 0.0, 0.2282], ["Si", 0.1667, 0.3333, 0.2282], ["Si", 0.3333, 0.6667, 0.2282], ["Si", 0.3333, 0.1667, 0.2282], ["Si", 0.5, 0.5, 0.2282], ["Si", 0.6667, 0.8333, 0.2282], ["Si", 0.5, 1.0, 0.2282], ["Si", 0.6667, 0.3333, 0.2282], ["Si", 0.8333, 0.6667, 0.2282], ["Si", 0.8333, 0.1667, 0.2282], ["C", 0.1667, 0.6667, 0.2425], ["C", 0.3333, 0.0, 0.2425], ["C", 0.1667, 0.1667, 0.2425], ["C", 0.3333, 0.5, 0.2425], ["C", 0.5, 0.8333, 0.2425], ["C", 0.5, 0.3333, 0.2425], ["C", 0.6667, 0.6667, 0.2425], ["C", 0.8333, 0.0, 0.2425], ["C", 0.6667, 0.1667, 0.2425], ["C", 0.8333, 0.5, 0.2425], ["C", 0.0, 0.8333, 0.2425], ["C", 0.0, 0.3333, 0.2425], ["H", 0.1667, 0.6667, 0.2668], ["H", 0.3333, 0.0, 0.2668], ["H", 0.1667, 0.1667, 0.2668], ["H", 0.3333, 0.5, 0.2668], ["H", 0.5, 0.8333, 0.2668], ["H", 0.5, 0.3333, 0.2668], ["H", 0.6667, 0.6667, 0.2668], ["H", 0.8333, 0.0, 0.2668], ["H", 0.6667, 0.1667, 0.2668], ["H", 0.8333, 0.5, 0.2668], ["H", 0.0, 0.8333, 0.2668], ["H", 0.0, 0.3333, 0.2668], ["Hf", 0.6888, 0.5025, 0.7626], ["O", 0.8315, 0.6538, 0.6585], ["O", 0.5342, 0.5627, 0.7588], ["O", 0.1794, 0.8408, 0.6583], ["O", 0.2846, 0.4438, 0.794], ["Ge", 0.4488, 0.6112, 0.787], ["Hf", 0.8049, 0.1146, 0.808], ["O", 0.1441, 0.8172, 0.9616], ["O", 0.7451, 0.2587, 0.8213], ["O", 0.0253, 0.5677, 0.8148], ["O", 0.6415, 0.9625, 0.844], ["O", 0.0882, 0.0419, 0.8701], ["Hf", 0.4744, 0.977, 0.873], ["O", 0.333, 0.2926, 0.8559], ["O", 0.1439, 0.1161, 0.8077], ["O", 0.3412, 0.7664, 0.7108], ["Hf", 0.0012, 0.911, 0.8323], ["O", 0.0577, 0.8623, 0.7904], ["O", 0.4693, 0.097, 0.8376], ["O", 0.6148, 0.7506, 0.7068], ["O", 0.1438, 0.5572, 0.7602], ["O", 0.7065, 0.5272, 0.8571], ["O", 0.6582, 0.3442, 0.6573], ["O", 0.0049, 0.5082, 0.9621], ["O", 0.3936, 0.0782, 0.7766], ["Hf", 0.2045, 0.2098, 0.7008], ["O", 0.7381, 0.0208, 0.7067], ["O", 0.0103, 0.3063, 0.9078], ["O", 0.8169, 0.1616, 0.9616], ["O", 0.9973, 0.0696, 0.7095], ["O", 0.1736, 0.3431, 0.6608], ["Ge", 0.6373, 0.3321, 0.924], ["Hf", 0.4244, 0.9151, 0.7542], ["Hf", 0.855, 0.5365, 0.6935], ["O", 0.2308, 0.0415, 0.7169], ["Hf", 0.8067, 0.4712, 0.8286], ["O", 0.6857, 0.5314, 0.7152], ["Hf", 0.1295, 0.6472, 0.8586], ["O", 0.9102, 0.4415, 0.8655], ["O", 0.5415, 0.6562, 0.8218], ["Ge", 0.7585, 0.6472, 0.888], ["O", 0.5091, 0.0168, 0.6579], ["Ge", 0.9875, 0.3333, 0.8705], ["O", 0.8222, 0.6172, 0.795], ["O", 0.3395, 0.1972, 0.9633], ["Ge", 0.3451, 0.3385, 0.9397], ["O", 0.837, 0.66, 0.9649], ["O", 0.2017, 0.2248, 0.7484], ["Ge", 0.5518, 0.1639, 0.8035], ["Ge", 0.8399, 0.2056, 0.6973], ["Ge", 0.2798, 0.1559, 0.8837], ["O", 0.5252, 0.0084, 0.9614], ["Hf", 0.1242, 0.3692, 0.7551], ["O", 0.3305, 0.4885, 0.9179], ["Hf", 0.1962, 0.043, 0.7668], ["O", 0.9625, 0.1983, 0.8435], ["O", 0.3331, 0.7904, 0.8562], ["O", 0.9532, 0.7817, 0.7077], ["O", 0.9225, 0.7908, 0.9084], ["Ge", 0.6731, 0.0492, 0.9347], ["O", 0.3376, 0.1671, 0.6598], ["Hf", 0.5323, 0.8753, 0.6881], ["O", 0.9989, 0.4923, 0.658], ["Hf", 0.0356, 0.6569, 0.7742], ["O", 0.6648, 0.3343, 0.9628], ["Hf", 0.5164, 0.1982, 0.688], ["O", 0.3356, 0.0323, 0.8904], ["O", 0.3225, 0.6534, 0.9616], ["O", 0.8748, 0.5266, 0.7457], ["O", 0.1975, 0.1916, 0.9154], ["O", 0.7438, 0.299, 0.7043], ["Hf", 0.5057, 0.5342, 0.7042], ["O", 0.6166, 0.6607, 0.9024], ["O", 0.6034, 0.346, 0.7933], ["O", 0.6501, 0.8217, 0.9625], ["O", 0.9962, 0.9989, 0.961], ["O", 0.7803, 0.5093, 0.9127], ["O", 0.9621, 0.2369, 0.7804], ["O", 0.5266, 0.8847, 0.911], ["O", 0.5011, 0.513, 0.6596], ["O", 0.4372, 0.3087, 0.7092], ["Hf", 0.9839, 0.6727, 0.9365], ["O", 0.9834, 0.9804, 0.6562], ["Hf", 0.9774, 0.0089, 0.9171], ["O", 0.3438, 0.6737, 0.6583], ["O", 0.2872, 0.4547, 0.7139], ["Hf", 0.1931, 0.3024, 0.8298], ["O", 0.6158, 0.0588, 0.7817], ["O", 0.4876, 0.501, 0.9621], ["O", 0.8038, 0.8057, 0.8587], ["O", 0.1632, 0.4575, 0.8545], ["O", 0.677, 0.8589, 0.6564], ["Ge", 0.6767, 0.8221, 0.8362], ["Hf", 0.1462, 0.478, 0.9334], ["O", 0.4997, 0.0327, 0.7156], ["O", 0.0658, 0.6175, 0.7053], ["O", 0.4389, 0.758, 0.7741], ["Hf", 0.8493, 0.8905, 0.6913], ["O", 0.4737, 0.3229, 0.9123], ["O", 0.0321, 0.761, 0.8512], ["O", 0.8211, 0.9269, 0.8091], ["O", 0.2072, 0.8407, 0.7514], ["O", 0.8045, 0.0196, 0.913], ["O", 0.8466, 0.1827, 0.6579], ["Hf", 0.1644, 0.8372, 0.7028], ["O", 0.1151, 0.6211, 0.9064], ["Hf", 0.5038, 0.6976, 0.9316], ["Hf", 0.1793, 0.5323, 0.6875], ["O", 0.178, 0.3394, 0.963], ["O", 0.648, 0.1785, 0.9092], ["O", 0.0134, 0.3306, 0.7123]]}, "structure_after_r2scan": {"lattice_angstrom": [[9.228, 5.328, 0.0], [-9.228, 5.328, 0.0], [0.0, 0.0, 44.129]], "sites_fractional": [["Si", 0.999, 0.4974, 0.6207], ["Si", 0.1686, 0.8339, 0.6214], ["Si", 0.9986, 0.9972, 0.6204], ["Si", 0.1676, 0.3331, 0.6226], ["Si", 0.3357, 0.6674, 0.6205], ["Si", 0.333, 0.1664, 0.6222], ["Si", 0.5006, 0.5025, 0.6224], ["Si", 0.6707, 0.8378, 0.6197], ["Si", 0.5024, 0.0038, 0.6204], ["Si", 0.666, 0.3365, 0.6207], ["Si", 0.8339, 0.6658, 0.6218], ["Si", 0.8368, 0.1701, 0.621], ["C", 0.1674, 0.6663, 0.6073], ["C", 0.3346, 0.0014, 0.6072], ["C", 0.167, 0.1665, 0.6082], ["C", 0.3338, 0.4998, 0.6074], ["C", 0.5012, 0.8355, 0.607], ["C", 0.4983, 0.3345, 0.6075], ["C", 0.668, 0.6679, 0.6075], ["C", 0.8358, 0.0035, 0.6061], ["C", 0.669, 0.1698, 0.6071], ["C", 0.8339, 0.5003, 0.6069], ["C", 0.0009, 0.8318, 0.607], ["C", 0.003, 0.334, 0.6068], ["Si", 0.1665, 0.6664, 0.5642], ["Si", 0.3334, 0.0004, 0.5642], ["Si", 0.1669, 0.1669, 0.5645], ["Si", 0.3331, 0.4995, 0.5644], ["Si", 0.4999, 0.8336, 0.5639], ["Si", 0.4993, 0.3335, 0.5644], ["Si", 0.6669, 0.6665, 0.5643], ["Si", 0.8339, 0.0009, 0.5637], ["Si", 0.6672, 0.1673, 0.5641], ["Si", 0.8334, 0.5, 0.5641], ["Si", 1.0, 0.8325, 0.5642], ["Si", 0.0008, 0.3333, 0.5641], ["C", 0.1667, 0.5, 0.5498], ["C", 0.3333, 0.8333, 0.5498], ["C", 0.1667, 1.0, 0.5498], ["C", 0.3333, 0.3333, 0.5498], ["C", 0.5, 0.6667, 0.5498], ["C", 0.5, 0.1667, 0.5498], ["C", 0.6667, 0.5, 0.5498], ["C", 0.8333, 0.8333, 0.5498], ["C", 0.6667, 1.0, 0.5498], ["C", 0.8333, 0.3333, 0.5498], ["C", 0.0, 0.6667, 0.5498], ["C", 0.0, 0.1667, 0.5498], ["Si", 0.1667, 0.5, 0.5069], ["Si", 0.3333, 0.8333, 0.5069], ["Si", 0.1667, 1.0, 0.5069], ["Si", 0.3333, 0.3333, 0.5069], ["Si", 0.5, 0.6667, 0.5069], ["Si", 0.5, 0.1667, 0.5069], ["Si", 0.6667, 0.5, 0.5069], ["Si", 0.8333, 0.8333, 0.5069], ["Si", 0.6667, 1.0, 0.5069], ["Si", 0.8333, 0.3333, 0.5069], ["Si", 0.0, 0.6667, 0.5069], ["Si", 0.0, 0.1667, 0.5069], ["C", 0.1667, 0.6667, 0.4926], ["C", 0.3333, 0.0, 0.4926], ["C", 0.1667, 0.1667, 0.4926], ["C", 0.3333, 0.5, 0.4926], ["C", 0.5, 0.8333, 0.4926], ["C", 0.5, 0.3333, 0.4926], ["C", 0.6667, 0.6667, 0.4926], ["C", 0.8333, 0.0, 0.4926], ["C", 0.6667, 0.1667, 0.4926], ["C", 0.8333, 0.5, 0.4926], ["C", 0.0, 0.8333, 0.4926], ["C", 0.0, 0.3333, 0.4926], ["Si", 0.1667, 0.6667, 0.4498], ["Si", 0.3333, 0.0, 0.4498], ["Si", 0.1667, 0.1667, 0.4498], ["Si", 0.3333, 0.5, 0.4498], ["Si", 0.5, 0.8333, 0.4498], ["Si", 0.5, 0.3333, 0.4498], ["Si", 0.6667, 0.6667, 0.4498], ["Si", 0.8333, 0.0, 0.4498], ["Si", 0.6667, 0.1667, 0.4498], ["Si", 0.8333, 0.5, 0.4498], ["Si", 0.0, 0.8333, 0.4498], ["Si", 0.0, 0.3333, 0.4498], ["C", 1.0, 0.5, 0.4357], ["C", 0.1667, 0.8333, 0.4357], ["C", 0.0, 0.0, 0.4357], ["C", 0.1667, 0.3333, 0.4357], ["C", 0.3333, 0.6667, 0.4357], ["C", 0.3333, 0.1667, 0.4357], ["C", 0.5, 0.5, 0.4357], ["C", 0.6667, 0.8333, 0.4357], ["C", 0.5, 1.0, 0.4357], ["C", 0.6667, 0.3333, 0.4357], ["C", 0.8333, 0.6667, 0.4357], ["C", 0.8333, 0.1667, 0.4357], ["Si", 1.0, 0.5, 0.3928], ["Si", 0.1667, 0.8333, 0.3928], ["Si", 0.0, 0.0, 0.3928], ["Si", 0.1667, 0.3333, 0.3928], ["Si", 0.3333, 0.6667, 0.3928], ["Si", 0.3333, 0.1667, 0.3928], ["Si", 0.5, 0.5, 0.3928], ["Si", 0.6667, 0.8333, 0.3928], ["Si", 0.5, 1.0, 0.3928], ["Si", 0.6667, 0.3333, 0.3928], ["Si", 0.8333, 0.6667, 0.3928], ["Si", 0.8333, 0.1667, 0.3928], ["C", 0.1667, 0.6667, 0.3785], ["C", 0.3333, 0.0, 0.3785], ["C", 0.1667, 0.1667, 0.3785], ["C", 0.3333, 0.5, 0.3785], ["C", 0.5, 0.8333, 0.3785], ["C", 0.5, 0.3333, 0.3785], ["C", 0.6667, 0.6667, 0.3785], ["C", 0.8333, 0.0, 0.3785], ["C", 0.6667, 0.1667, 0.3785], ["C", 0.8333, 0.5, 0.3785], ["C", 0.0, 0.8333, 0.3785], ["C", 0.0, 0.3333, 0.3785], ["H", 0.1667, 0.6667, 0.3542], ["H", 0.3333, 0.0, 0.3542], ["H", 0.1667, 0.1667, 0.3542], ["H", 0.3333, 0.5, 0.3542], ["H", 0.5, 0.8333, 0.3542], ["H", 0.5, 0.3333, 0.3542], ["H", 0.6667, 0.6667, 0.3542], ["H", 0.8333, 0.0, 0.3542], ["H", 0.6667, 0.1667, 0.3542], ["H", 0.8333, 0.5, 0.3542], ["H", 0.0, 0.8333, 0.3542], ["H", 0.0, 0.3333, 0.3542], ["Si", 0.998, 0.4985, 0.0006], ["Si", 0.1636, 0.832, 0.9989], ["Si", 0.9976, 0.9977, 0.9987], ["Si", 0.1661, 0.3305, 0.001], ["Si", 0.3302, 0.6642, 0.9994], ["Si", 0.3333, 0.1699, 0.9999], ["Si", 0.498, 0.4983, 0.0003], ["Si", 0.6632, 0.8294, 0.0], ["Si", 0.504, 0.0006, 0.9984], ["Si", 0.6643, 0.3316, 0.0001], ["Si", 0.8324, 0.6648, 0.0013], ["Si", 0.8275, 0.1632, 0.9989], ["C", 0.1653, 0.666, 0.0138], ["C", 0.3337, 0.9999, 0.0117], ["C", 0.1638, 0.1637, 0.0142], ["C", 0.3318, 0.499, 0.0145], ["C", 0.4971, 0.8311, 0.0137], ["C", 0.5001, 0.334, 0.0146], ["C", 0.6648, 0.6645, 0.0141], ["C", 0.8309, 0.9979, 0.0131], ["C", 0.6653, 0.1665, 0.0144], ["C", 0.8319, 0.4971, 0.0145], ["C", 0.9994, 0.8338, 0.0143], ["C", 0.9977, 0.3306, 0.0131], ["Si", 0.1666, 0.6667, 0.0568], ["Si", 0.3335, 0.9999, 0.056], ["Si", 0.1658, 0.1657, 0.0569], ["Si", 0.3332, 0.5, 0.0571], ["Si", 0.4991, 0.8329, 0.0566], ["Si", 0.5002, 0.3336, 0.0571], ["Si", 0.6661, 0.6661, 0.057], ["Si", 0.8329, 0.9995, 0.0565], ["Si", 0.6663, 0.1665, 0.0569], ["Si", 0.833, 0.4991, 0.0572], ["Si", 0.0002, 0.8339, 0.0568], ["Si", 0.9992, 0.3325, 0.0567], ["C", 0.1667, 0.5, 0.0712], ["C", 0.3333, 0.8333, 0.0712], ["C", 0.1667, 1.0, 0.0712], ["C", 0.3333, 0.3333, 0.0712], ["C", 0.5, 0.6667, 0.0712], ["C", 0.5, 0.1667, 0.0712], ["C", 0.6667, 0.5, 0.0712], ["C", 0.8333, 0.8333, 0.0712], ["C", 0.6667, 1.0, 0.0712], ["C", 0.8333, 0.3333, 0.0712], ["C", 0.0, 0.6667, 0.0712], ["C", 0.0, 0.1667, 0.0712], ["Si", 0.1667, 0.5, 0.1141], ["Si", 0.3333, 0.8333, 0.1141], ["Si", 0.1667, 1.0, 0.1141], ["Si", 0.3333, 0.3333, 0.1141], ["Si", 0.5, 0.6667, 0.1141], ["Si", 0.5, 0.1667, 0.1141], ["Si", 0.6667, 0.5, 0.1141], ["Si", 0.8333, 0.8333, 0.1141], ["Si", 0.6667, 1.0, 0.1141], ["Si", 0.8333, 0.3333, 0.1141], ["Si", 0.0, 0.6667, 0.1141], ["Si", 0.0, 0.1667, 0.1141], ["C", 0.1667, 0.6667, 0.1284], ["C", 0.3333, 0.0, 0.1284], ["C", 0.1667, 0.1667, 0.1284], ["C", 0.3333, 0.5, 0.1284], ["C", 0.5, 0.8333, 0.1284], ["C", 0.5, 0.3333, 0.1284], ["C", 0.6667, 0.6667, 0.1284], ["C", 0.8333, 0.0, 0.1284], ["C", 0.6667, 0.1667, 0.1284], ["C", 0.8333, 0.5, 0.1284], ["C", 0.0, 0.8333, 0.1284], ["C", 0.0, 0.3333, 0.1284], ["Si", 0.1667, 0.6667, 0.1712], ["Si", 0.3333, 0.0, 0.1712], ["Si", 0.1667, 0.1667, 0.1712], ["Si", 0.3333, 0.5, 0.1712], ["Si", 0.5, 0.8333, 0.1712], ["Si", 0.5, 0.3333, 0.1712], ["Si", 0.6667, 0.6667, 0.1712], ["Si", 0.8333, 0.0, 0.1712], ["Si", 0.6667, 0.1667, 0.1712], ["Si", 0.8333, 0.5, 0.1712], ["Si", 0.0, 0.8333, 0.1712], ["Si", 0.0, 0.3333, 0.1712], ["C", 1.0, 0.5, 0.1853], ["C", 0.1667, 0.8333, 0.1853], ["C", 0.0, 0.0, 0.1853], ["C", 0.1667, 0.3333, 0.1853], ["C", 0.3333, 0.6667, 0.1853], ["C", 0.3333, 0.1667, 0.1853], ["C", 0.5, 0.5, 0.1853], ["C", 0.6667, 0.8333, 0.1853], ["C", 0.5, 1.0, 0.1853], ["C", 0.6667, 0.3333, 0.1853], ["C", 0.8333, 0.6667, 0.1853], ["C", 0.8333, 0.1667, 0.1853], ["Si", 1.0, 0.5, 0.2282], ["Si", 0.1667, 0.8333, 0.2282], ["Si", 0.0, 0.0, 0.2282], ["Si", 0.1667, 0.3333, 0.2282], ["Si", 0.3333, 0.6667, 0.2282], ["Si", 0.3333, 0.1667, 0.2282], ["Si", 0.5, 0.5, 0.2282], ["Si", 0.6667, 0.8333, 0.2282], ["Si", 0.5, 1.0, 0.2282], ["Si", 0.6667, 0.3333, 0.2282], ["Si", 0.8333, 0.6667, 0.2282], ["Si", 0.8333, 0.1667, 0.2282], ["C", 0.1667, 0.6667, 0.2425], ["C", 0.3333, 0.0, 0.2425], ["C", 0.1667, 0.1667, 0.2425], ["C", 0.3333, 0.5, 0.2425], ["C", 0.5, 0.8333, 0.2425], ["C", 0.5, 0.3333, 0.2425], ["C", 0.6667, 0.6667, 0.2425], ["C", 0.8333, 0.0, 0.2425], ["C", 0.6667, 0.1667, 0.2425], ["C", 0.8333, 0.5, 0.2425], ["C", 0.0, 0.8333, 0.2425], ["C", 0.0, 0.3333, 0.2425], ["H", 0.1667, 0.6667, 0.2668], ["H", 0.3333, 0.0, 0.2668], ["H", 0.1667, 0.1667, 0.2668], ["H", 0.3333, 0.5, 0.2668], ["H", 0.5, 0.8333, 0.2668], ["H", 0.5, 0.3333, 0.2668], ["H", 0.6667, 0.6667, 0.2668], ["H", 0.8333, 0.0, 0.2668], ["H", 0.6667, 0.1667, 0.2668], ["H", 0.8333, 0.5, 0.2668], ["H", 0.0, 0.8333, 0.2668], ["H", 0.0, 0.3333, 0.2668], ["Hf", 0.6861, 0.4895, 0.7618], ["O", 0.8311, 0.6573, 0.6591], ["O", 0.5348, 0.5543, 0.759], ["O", 0.177, 0.836, 0.6584], ["O", 0.2855, 0.4329, 0.7939], ["Ge", 0.4484, 0.6013, 0.7871], ["Hf", 0.8051, 0.1039, 0.8077], ["O", 0.1442, 0.8143, 0.9619], ["O", 0.7405, 0.242, 0.8227], ["O", 0.0205, 0.5602, 0.8151], ["O", 0.6408, 0.9503, 0.8446], ["O", 0.0924, 0.0374, 0.8701], ["Hf", 0.474, 0.9655, 0.8731], ["O", 0.3362, 0.286, 0.8561], ["O", 0.1465, 0.1074, 0.8077], ["O", 0.3459, 0.7588, 0.7117], ["Hf", 0.0043, 0.9051, 0.8323], ["O", 0.0551, 0.8523, 0.7903], ["O", 0.464, 0.0801, 0.837], ["O", 0.6149, 0.7427, 0.7069], ["O", 0.1396, 0.5441, 0.7616], ["O", 0.7125, 0.5215, 0.8574], ["O", 0.6596, 0.3426, 0.658], ["O", 0.0051, 0.5042, 0.9624], ["O", 0.3911, 0.0658, 0.7768], ["Hf", 0.2015, 0.1949, 0.6998], ["O", 0.7413, 0.0142, 0.7066], ["O", 0.0127, 0.3003, 0.9075], ["O", 0.8175, 0.1602, 0.9619], ["O", 0.9985, 0.0518, 0.7119], ["O", 0.1715, 0.3387, 0.6605], ["Ge", 0.6382, 0.3272, 0.9243], ["Hf", 0.4233, 0.9037, 0.754], ["Hf", 0.8557, 0.5316, 0.6929], ["O", 0.2338, 0.0323, 0.7165], ["Hf", 0.8024, 0.4572, 0.8281], ["O", 0.6846, 0.5228, 0.7147], ["Hf", 0.1275, 0.6373, 0.8591], ["O", 0.9088, 0.4304, 0.8653], ["O", 0.5416, 0.6452, 0.822], ["Ge", 0.76, 0.6414, 0.8883], ["O", 0.5089, 0.013, 0.6583], ["Ge", 0.9882, 0.3239, 0.87], ["O", 0.8171, 0.6035, 0.7944], ["O", 0.3391, 0.1946, 0.9636], ["Ge", 0.3462, 0.3352, 0.9399], ["O", 0.8387, 0.658, 0.965], ["O", 0.204, 0.2163, 0.7481], ["Ge", 0.5502, 0.149, 0.8033], ["Ge", 0.8379, 0.1988, 0.697], ["Ge", 0.2834, 0.1507, 0.8842], ["O", 0.5261, 0.0048, 0.9617], ["Hf", 0.1229, 0.3578, 0.7546], ["O", 0.3305, 0.4838, 0.9183], ["Hf", 0.1945, 0.033, 0.7663], ["O", 0.9625, 0.188, 0.8432], ["O", 0.3332, 0.7757, 0.8582], ["O", 0.9551, 0.7718, 0.7082], ["O", 0.924, 0.7864, 0.9085], ["Ge", 0.6741, 0.0463, 0.9353], ["O", 0.3359, 0.1632, 0.6601], ["Hf", 0.5343, 0.8694, 0.688], ["O", 0.9957, 0.4885, 0.6581], ["Hf", 0.0329, 0.6469, 0.7739], ["O", 0.6641, 0.3317, 0.9631], ["Hf", 0.5164, 0.1909, 0.6881], ["O", 0.3401, 0.0276, 0.8906], ["O", 0.3226, 0.6499, 0.9615], ["O", 0.8741, 0.5193, 0.7451], ["O", 0.1996, 0.1871, 0.9156], ["O", 0.7425, 0.2915, 0.705], ["Hf", 0.5043, 0.5256, 0.7039], ["O", 0.6185, 0.656, 0.9028], ["O", 0.6074, 0.3321, 0.7927], ["O", 0.6486, 0.8168, 0.9629], ["O", 0.9965, 0.996, 0.9613], ["O", 0.7805, 0.5046, 0.9131], ["O", 0.9631, 0.2271, 0.7806], ["O", 0.5281, 0.8811, 0.9114], ["O", 0.4977, 0.5073, 0.6596], ["O", 0.4364, 0.3003, 0.7097], ["Hf", 0.9856, 0.6692, 0.937], ["O", 0.9888, 0.9843, 0.6571], ["Hf", 0.9792, 0.0048, 0.9175], ["O", 0.3412, 0.6699, 0.6584], ["O", 0.2864, 0.4478, 0.7141], ["Hf", 0.196, 0.2938, 0.8299], ["O", 0.6157, 0.0472, 0.7815], ["O", 0.4874, 0.4974, 0.9623], ["O", 0.8058, 0.797, 0.8585], ["O", 0.1635, 0.4481, 0.854], ["O", 0.6779, 0.8538, 0.6565], ["Ge", 0.6773, 0.8115, 0.836], ["Hf", 0.1448, 0.4718, 0.9337], ["O", 0.5021, 0.0258, 0.716], ["O", 0.0676, 0.6079, 0.7057], ["O", 0.4356, 0.7483, 0.7755], ["Hf", 0.8502, 0.8804, 0.6909], ["O", 0.4743, 0.3177, 0.9127], ["O", 0.0437, 0.7626, 0.8516], ["O", 0.82, 0.9168, 0.8089], ["O", 0.2063, 0.8309, 0.7514], ["O", 0.8054, 0.0135, 0.9141], ["O", 0.8457, 0.1785, 0.6578], ["Hf", 0.165, 0.8271, 0.7026], ["O", 0.1127, 0.6129, 0.9063], ["Hf", 0.5048, 0.693, 0.932], ["Hf", 0.1795, 0.523, 0.6869], ["O", 0.1759, 0.3353, 0.9633], ["O", 0.6524, 0.1761, 0.9099], ["O", 0.0118, 0.3185, 0.7122]]}, "definitions": "The barrier for holes is the channel's valence edge less the insulator's, and that for electrons is the insulator's conduction edge less the channel's. By our own rule, the glass's valence edge passes over one filled level for every 20 anions, which in oxides usually puts it 0.2 to 0.7 eV under the highest, and with nitrogen can put it further. Its conduction edge passes over up to as many empty levels that are spread over fewer than ten atoms.", "run_times": ["r²SCAN and HSE06 on the channel's crystal (8 atoms): 8 s on 16 vCPUs (Intel Xeon).", "melt, quench and vibrations of the glass with PET-MAD, 6 runs (102 atoms): 838 to 933 s each on 4 vCPUs (Intel Xeon).", "r²SCAN relaxation of the glass in the DFT code, 6 runs (102 atoms): 213 to 309 s each on 16 vCPUs (AMD EPYC).", "levels of the glass in the DFT code, once with HSE06 and twice with dielectric-dependent PBE0, 6 runs (102 atoms): 456 to 827 s each on 16 vCPUs (AMD EPYC, Intel Xeon).", "melt and quench of the insulator on the channel with PET-MAD, 10 runs (279 atoms): 1,202 to 2,588 s each on 16 vCPUs (AMD EPYC, Intel Xeon).", "r²SCAN relaxation of the stack in the DFT code, 10 runs (375 atoms): 225 to 1,147 s each on 16 vCPUs (Intel Xeon)."]}